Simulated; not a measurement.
{"formula": "CaScMg2Pd4", "space_group": "R-3m", "property": "orbital make-up of the electronic states", "method": {"name": "r²SCAN, with Löwdin's projections of the states", "program": "our DFT code", "known_error": "In our tests on 61 crystals, our DFT code and VASP agreed within 0.05 eV on a centre and 1 point on a share nine times in ten, but another choice of orbitals often changes a share by 10 to 60% of itself, and typically moves a centre by 0.1 eV, or by 0.3 for an early metal's d and 0.7 for a metal's p."}, "notes": ["Our DFT code projects the states on free atoms' orbitals, made orthogonal by Löwdin's method, and our own script averages over energy, so counts and shares are approximate.", "A shell's centre is the mean energy of the middle 80% of its filled states, over all its element's atoms, and its marks are the means around their 10% and 90% points. Its count includes its share of the bonds, so a formally empty shell has one too.", "Energies are from the Fermi level, and states are counted down to −12 eV, or −17 for Sc 3d. A shell may have gaps between its marks, so its centre is a mean and needn't be a level. Weight in a distant band can pull a mark far out, and the centre too.", "Densities of states are of both spins, and are converged to about 5%, except beside narrow peaks and in dips. Those at the Fermi level are averaged over about 0.1 eV, so beside a steep edge they take in its tail.", "The empty d shell of Ca is projected on for the shares, and not for the counts.", "The d shells of Ca and Sc are wide enough to take in part of the neighbours' states, so their weight in the filled states and at the Fermi level can be too high."], "caution": "Some of these results are doubtful; see the notes after them.", "structure": {"cell": {"a": 4.622, "c": 23.192}, "sites": [["Ca", "3a", 0, 0, 0], ["Sc", "3b", 0, 0, 0.5], ["Mg", "6c", 0, 0, 0.2479], ["Pd", "6c", 0, 0, 0.1289], ["Pd", "6c", 0, 0, 0.384]], "relaxed_in": "r²SCAN", "starting_structure": "a calculated one from the Alexandria database"}, "values": {"filled_shells": {"Sc 3d": {"electrons_per_atom": 1.8, "centre_eV": -2.66, "lower_mark_eV": -4.5, "upper_mark_eV": -0.3}, "Pd 4d": {"electrons_per_atom": 9.5, "centre_eV": -3.21, "lower_mark_eV": -4.2, "upper_mark_eV": -2.2}}, "states_at_the_fermi_level_per_eV_per_atom": 0.43, "mean_states_per_eV_per_atom_in_ranges_from_the_fermi_level": {"−1.5 to 0 eV": 0.33, "−0.3 to 0 eV": 0.43, "0 to 0.3 eV": 0.44, "0 to 1.5 eV": 0.51}, "shares_at_the_fermi_level_percent": {"Sc 3d": 20, "Pd 4d": 19, "Ca 3d": 11, "the rest": 51}, "states_at_the_fermi_level_per_eV_per_atom_of_its_element": {"Ca 3d": 0.37, "Sc 3d": 0.67, "Pd 4d": 0.16}}, "ground_state": {"method": "r²SCAN", "program": "our DFT code", "energy_above_hull_meV_per_atom": 40, "magnetic_order": "none"}, "notes_on_the_results": {"notes": ["Within 1.5 eV of the Fermi level the density of states, per eV and atom and averaged over about 0.1 eV, is highest (0.61) at +0.55 eV. Within 1.5 eV of the Fermi level it is lowest (0.24) at −0.95 eV.", "The rest of the states lies in shells that aren't named, such as most elements' outer s, or in no orbital, as between the atoms. At the Fermi level it is so large that the named shells are a poor description. Most metals' empty p shells aren't projected on, so their neighbours' counts and shares take in part of that weight."]}, "run_times": {"this_property": ["Our DFT code, r²SCAN single point with density of states, 2 runs (8 atoms, 9×9×9 k-mesh, 17×17×17 k-mesh for the density of states): 15 to 36 s each on 16 vCPUs.", "Of these, the runs added for the analysis of the shells (methods run: r²SCAN) used 9.6 vCPU-minutes.", "Of these, the runs added for the analysis of the Fermi level (methods run: r²SCAN) used 4.0 vCPU-minutes.", "A calculation may also rest on runs that weren't added for it."]}}